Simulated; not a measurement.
{"material": "amorphous SiO₂/largely crystalline HfO₂ with an oxide layer of 50% Ca and 50% La, at 3.6×10¹⁴ cations/cm²", "family": "thinner and thicker dipole layers between amorphous silica and largely crystalline hafnia", "design": {"dopant": "Ca", "codopant": "La", "share": 50, "cations": 4}, "added_cations_1e14_per_cm2": {"Ca": 1.81, "La": 1.81}, "method": "Learned potentials made this structure. NEP89 quenched the two films, and PET-MAD relaxed them, and then, with every mass set to 25 u, melted the middle of the stack at 5000 K, held it at 3200 K for 4.5 ps, cooled it to 1400 K in 9 ps and then to 100 K, and relaxed it. r²SCAN at 500 eV (PAW, Γ point, dipole correction) then relaxed it for up to 12 steps, towards 0.12 eV/Å. Atoms tagged 0 stayed where the potentials put them, and those tagged 2 moved as one body. The undoped stacks' and crystalline oxides' values were calculated beforehand in the DFT code, with the same PAW files. A threshold shift is the vacuum step of a blank, which is the same stack with a layer of HfO₂, less this stack's. The blank's layer has as many cations as this one. What HSE06 adds to the blank is taken from a blank with eight. No cell was tested for whether bonds still join the silica to the hafnia.", "check_against_measurements": "At this dose the method failed its check. With La, Al and Y, mean shifts from the blank were 0.165 V off, where predicting no shift gives 0.166, though the three came out in the measured order. From the stack with no layer, which wasn't the check's zero, they were 0.05 V off. The measured values were interpolated or scaled from other doses, and the other elements and quantities are unchecked at this one. No measured shift was compared for Ca. Measured with La alone, in other stacks: −55 mV for each 10¹⁴/cm² (Suarez-Segovia et al., IEEE Electron Device Letters), and −0.35 V from a cap of unknown dose (Sato et al., VLSI Symposium 2008).", "limits": "There is no silicon channel, gate metal or fixed charge, and the layer was put at the interface by hand. The potentials have no explicit long-range electrostatics. PET-MAD's energies favour large dipoles more than r²SCAN's do, so it probably exaggerates differences between layers. The slab's free faces can set its gap. The melt's height is fixed by an assumed volume for each oxide, which the added thickness mostly repeats.", "note": "This is one small glass. Its step scatters from glass to glass by 0.6 to 1.2 V, depending on the layer, so only the mean of many is a prediction. A state's shares are as the DFT code divides it among the atoms, and another division would give other shares.", "zero_of_the_shifts": "The blank only adds HfO₂ to HfO₂, which should shift nothing, yet its vacuum step lies 0.21 ± 0.05 V from that of the stack with no layer, for an unknown cause. So the zero of these shifts is unsure by about that much, and those from the blank were mostly more negative than the measured ones.", "threshold_shift_of_all_cells_V": {"mean": -0.35, "standard_error": 0.078, "cells": 127, "mean_from_the_stack_with_no_layer": -0.136}, "r2SCAN": {"vacuum_step_hafnia_less_silica_eV": -1.397, "slab_gap_eV": 4.014, "highest_filled_state_shares": {"Si": 0.05, "O": 0.94, "Hf": 0.0, "Ca": 0.01, "La": 0.0}, "lowest_empty_state_shares": {"Si": 0.0, "O": 0.39, "Hf": 0.6, "Ca": 0.0, "La": 0.0}, "threshold_shift_V": 0.215, "largest_force_left_eV_per_angstrom": 0.086, "dopants": {"Ca": {"effective_coordination_number": 5.24, "oxygen_bond_angstrom": 2.31, "share_of_its_oxygens_on_Si": 0.73, "share_of_its_oxygens_on_Hf": 0.55}, "La": {"effective_coordination_number": 4.52, "oxygen_bond_angstrom": 2.4, "share_of_its_oxygens_on_Si": 0.56, "share_of_its_oxygens_on_Hf": 0.67}}, "Si_O_Si_bridges": 42, "oxygens_on_one_Si": 12, "O_O_bonds": 0}, "structure_from_the_learned_potentials": {"cell_angstrom": [10.5, 10.5, 28.0], "elements": "Si Si O O O Si O Si Si O O Si O O Si O O O O O O Si O O Si Si Si Si O O O Si O O O O Si O Si O O O O O Si O O O Si O O Si O Si O O Si O O O Si O Si O O O O O Si O Si O O O O Hf O Hf O Hf O O Hf O Hf Hf O O Hf O O O Hf O Hf O Hf O O O Hf O Hf O Hf Hf O Hf O O O O O O O O O O O O Hf O O O O Hf Hf O O Hf O O O Hf Hf Hf O Hf O O Hf O O O Ca La O La O O O Ca O", "tags": "011011000100011110110110101111011001110111111100100100111010000011000100212111112222122221121212211111221112212111212121221212121222212221112211111111111", "positions_angstrom": [[5.265, 9.789, 6.339], [7.561, 5.748, 9.434], [1.1, 5.675, 13.912], [4.364, 3.748, 6.744], [8.644, 5.216, 10.53], [0.779, 4.681, 15.179], [2.082, 4.79, 7.395], [4.171, 7.804, 8.352], [0.012, 1.104, 7.066], [1.249, 1.122, 11.805], [4.382, 6.175, 8.072], [0.307, 8.926, 6.074], [2.952, 1.602, 7.549], [7.046, 9.725, 10.747], [8.599, 9.547, 10.811], [2.949, 9.495, 12.15], [9.423, 0.466, 10.607], [5.263, 8.869, 7.717], [10.04, 3.026, 11.161], [7.0, 10.426, 16.646], [6.665, 4.502, 8.865], [3.596, 8.113, 11.486], [1.781, 2.925, 9.297], [0.81, 10.486, 6.178], [7.254, 1.079, 15.468], [8.231, 9.89, 6.311], [1.775, 5.624, 12.404], [6.217, 6.879, 11.998], [2.836, 4.428, 12.386], [2.422, 0.545, 14.615], [0.596, 0.721, 8.564], [8.9, 10.315, 13.549], [9.612, 9.728, 14.839], [3.448, 6.298, 5.703], [4.139, 8.991, 5.413], [7.262, 6.902, 13.214], [2.74, 0.585, 11.609], [6.956, 2.502, 10.82], [2.056, 1.378, 8.882], [2.572, 7.012, 12.1], [9.276, 8.372, 9.893], [3.726, 2.012, 16.706], [6.623, 6.691, 10.428], [4.886, 3.424, 13.607], [10.068, 4.487, 10.472], [3.857, 1.43, 12.361], [1.498, 8.148, 5.283], [10.365, 4.466, 8.871], [10.19, 1.487, 11.572], [6.758, 9.815, 5.653], [2.825, 8.132, 7.494], [6.025, 3.291, 9.827], [8.307, 6.558, 8.164], [2.994, 7.885, 5.886], [3.78, 8.058, 9.9], [2.909, 0.542, 9.984], [4.446, 4.218, 12.263], [8.932, 0.849, 6.703], [8.994, 9.193, 12.402], [9.318, 9.075, 5.385], [3.603, 5.219, 6.964], [0.397, 2.699, 6.956], [4.455, 2.186, 7.351], [5.073, 0.924, 6.514], [4.762, 3.867, 10.733], [0.636, 5.396, 11.297], [5.297, 2.321, 8.75], [10.45, 8.149, 7.493], [1.056, 3.74, 8.064], [5.078, 8.082, 12.134], [9.045, 8.014, 8.322], [8.076, 9.159, 7.744], [2.094, 5.72, 22.657], [5.62, 9.709, 18.864], [9.089, 5.72, 22.653], [4.079, 1.736, 14.558], [9.637, 1.218, 13.098], [3.98, 5.829, 18.606], [1.731, 8.251, 15.371], [7.214, 0.591, 18.645], [9.082, 2.91, 22.713], [2.088, 0.469, 22.663], [0.34, 1.761, 22.291], [0.344, 0.508, 20.707], [8.824, 3.619, 16.988], [9.096, 9.599, 21.193], [9.094, 0.471, 22.665], [0.34, 3.234, 20.905], [3.841, 7.01, 22.289], [9.089, 10.386, 18.993], [4.701, 7.823, 15.248], [5.591, 8.16, 22.716], [0.524, 5.921, 18.562], [5.587, 0.469, 22.649], [1.681, 8.627, 17.32], [7.349, 0.502, 20.707], [2.092, 4.347, 21.186], [0.187, 2.517, 17.412], [2.253, 1.865, 18.762], [3.655, 9.597, 16.872], [5.61, 3.253, 17.453], [5.238, 7.114, 17.932], [9.087, 4.345, 21.187], [7.327, 5.756, 20.707], [2.21, 3.319, 17.296], [3.77, 0.528, 18.459], [8.623, 1.899, 15.723], [5.584, 4.35, 21.19], [2.094, 2.912, 22.714], [7.023, 4.467, 16.526], [2.091, 8.162, 22.715], [0.648, 10.324, 17.004], [2.043, 9.842, 19.071], [5.995, 2.093, 15.591], [7.346, 8.48, 20.904], [9.661, 4.683, 15.337], [5.587, 5.718, 22.668], [10.408, 7.52, 17.498], [3.829, 0.5, 20.702], [1.226, 5.192, 16.687], [5.592, 9.591, 21.186], [5.584, 2.91, 22.714], [2.322, 7.088, 18.511], [3.842, 8.476, 20.896], [9.43, 4.704, 18.621], [3.836, 1.76, 22.283], [3.326, 9.247, 14.644], [3.838, 3.224, 20.888], [5.43, 4.438, 19.084], [7.341, 7.009, 22.291], [0.344, 8.48, 20.894], [0.346, 5.757, 20.702], [7.334, 3.23, 20.894], [0.418, 0.842, 18.632], [0.344, 7.014, 22.285], [2.093, 9.598, 21.188], [3.846, 5.753, 20.705], [5.712, 8.63, 16.834], [7.604, 2.462, 18.101], [7.403, 0.36, 13.968], [7.337, 1.763, 22.285], [9.096, 8.16, 22.717], [2.104, 4.54, 19.009], [5.37, 1.7, 18.728], [0.348, 1.219, 15.244], [5.987, 5.871, 14.95], [7.3, 7.608, 16.08], [9.411, 7.52, 15.305], [5.224, 5.642, 12.516], [3.98, 4.556, 16.964], [4.917, 10.492, 14.418], [6.108, 0.796, 11.893], [1.614, 3.279, 15.175]]}, "structure_after_r2SCAN": {"cell_angstrom": [10.5, 10.5, 28.0], "elements": "Si Si O O O Si O Si Si O O Si O O Si O O O O O O Si O O Si Si Si Si O O O Si O O O O Si O Si O O O O O Si O O O Si O O Si O Si O O Si O O O Si O Si O O O O O Si O Si O O O O Hf O Hf O Hf O O Hf O Hf Hf O O Hf O O O Hf O Hf O Hf O O O Hf O Hf O Hf Hf O Hf O O O O O O O O O O O O Hf O O O O Hf Hf O O Hf O O O Hf Hf Hf O Hf O O Hf O O O Ca La O La O O O Ca O", "tags": "011011000100011110110110101111011001110111111100100100111010000011000100212111112222122221121212211111221112212111212121221212121222212221112211111111111", "positions_angstrom": [[5.265, 9.789, 6.339], [7.531, 5.767, 9.411], [1.086, 5.782, 13.797], [4.364, 3.748, 6.744], [8.595, 5.245, 10.523], [0.76, 4.774, 15.039], [2.082, 4.79, 7.395], [4.171, 7.804, 8.352], [0.012, 1.104, 7.066], [1.209, 1.152, 11.696], [4.382, 6.175, 8.072], [0.307, 8.926, 6.074], [2.952, 1.602, 7.549], [7.038, 9.732, 10.642], [8.589, 9.595, 10.739], [2.957, 9.588, 12.117], [9.369, 0.541, 10.531], [5.263, 8.869, 7.717], [10.046, 3.112, 11.164], [6.968, 10.544, 16.456], [6.665, 4.502, 8.865], [3.594, 8.198, 11.45], [1.782, 2.924, 9.295], [0.81, 10.486, 6.178], [7.213, 1.205, 15.292], [8.231, 9.89, 6.311], [1.738, 5.742, 12.292], [6.193, 6.974, 11.913], [2.766, 4.529, 12.189], [2.381, 0.664, 14.466], [0.596, 0.721, 8.564], [8.858, 10.399, 13.459], [9.525, 9.818, 14.771], [3.448, 6.298, 5.703], [4.139, 8.991, 5.413], [7.243, 6.929, 13.118], [2.717, 0.664, 11.56], [6.928, 2.502, 10.829], [2.056, 1.378, 8.882], [2.55, 7.133, 12.07], [9.301, 8.401, 9.878], [3.696, 2.092, 16.568], [6.588, 6.754, 10.345], [4.758, 3.623, 13.563], [10.037, 4.56, 10.451], [3.815, 1.567, 12.264], [1.498, 8.148, 5.283], [10.365, 4.466, 8.871], [10.156, 1.553, 11.492], [6.758, 9.815, 5.653], [2.825, 8.132, 7.494], [6.025, 3.297, 9.818], [8.307, 6.558, 8.164], [2.994, 7.885, 5.886], [3.749, 8.094, 9.874], [2.934, 0.541, 9.953], [4.379, 4.342, 12.164], [8.932, 0.849, 6.703], [8.977, 9.259, 12.332], [9.318, 9.075, 5.385], [3.603, 5.219, 6.964], [0.397, 2.699, 6.956], [4.455, 2.186, 7.351], [5.073, 0.924, 6.514], [4.764, 3.921, 10.678], [0.57, 5.558, 11.214], [5.297, 2.321, 8.75], [10.45, 8.149, 7.493], [1.056, 3.74, 8.064], [5.092, 8.219, 12.057], [9.045, 8.014, 8.322], [8.076, 9.159, 7.744], [2.079, 5.84, 22.459], [5.602, 9.799, 18.661], [9.075, 5.84, 22.456], [4.036, 1.856, 14.436], [9.62, 1.281, 13.014], [3.944, 5.936, 18.406], [1.702, 8.343, 15.174], [7.194, 0.675, 18.455], [9.068, 3.03, 22.515], [2.074, 0.589, 22.465], [0.326, 1.881, 22.093], [0.33, 0.628, 20.51], [8.79, 3.727, 16.829], [9.082, 9.719, 20.996], [9.08, 0.591, 22.467], [0.325, 3.354, 20.707], [3.827, 7.13, 22.092], [9.071, 10.467, 18.804], [4.662, 7.938, 15.043], [5.577, 8.279, 22.519], [0.496, 6.041, 18.372], [5.572, 0.589, 22.452], [1.628, 8.723, 17.114], [7.335, 0.622, 20.509], [2.078, 4.467, 20.988], [0.153, 2.62, 17.239], [2.22, 1.968, 18.596], [3.614, 9.7, 16.682], [5.597, 3.35, 17.31], [5.183, 7.201, 17.671], [9.072, 4.465, 20.99], [7.313, 5.876, 20.51], [2.184, 3.409, 17.141], [3.74, 0.626, 18.269], [8.58, 2.029, 15.54], [5.57, 4.469, 20.992], [2.079, 3.032, 22.516], [6.999, 4.57, 16.378], [2.077, 8.282, 22.518], [0.636, 10.442, 16.819], [2.017, 9.942, 18.875], [5.958, 2.217, 15.42], [7.332, 8.6, 20.707], [9.644, 4.782, 15.187], [5.572, 5.837, 22.47], [10.378, 7.603, 17.27], [3.815, 0.62, 20.504], [1.219, 5.284, 16.532], [5.578, 9.711, 20.988], [5.57, 3.03, 22.516], [2.29, 7.197, 18.312], [3.828, 8.596, 20.699], [9.414, 4.804, 18.457], [3.822, 1.88, 22.086], [3.282, 9.365, 14.478], [3.824, 3.344, 20.691], [5.406, 4.561, 18.897], [7.326, 7.129, 22.094], [0.33, 8.6, 20.697], [0.332, 5.877, 20.505], [7.32, 3.35, 20.697], [0.391, 0.943, 18.443], [0.33, 7.133, 22.088], [2.079, 9.718, 20.99], [3.831, 5.873, 20.508], [5.682, 8.75, 16.62], [7.587, 2.546, 17.929], [7.358, 0.462, 13.806], [7.323, 1.883, 22.088], [9.082, 8.28, 22.519], [2.091, 4.652, 18.822], [5.356, 1.785, 18.562], [0.316, 1.328, 15.09], [5.836, 5.924, 14.852], [7.24, 7.703, 15.89], [9.302, 7.567, 15.048], [5.126, 5.785, 12.39], [3.97, 4.65, 16.768], [4.886, 10.611, 14.271], [6.024, 0.747, 11.791], [1.59, 3.373, 15.014]]}, "run_times": ["melt and quench of 2 cells with the learned potential PET-MAD, 64 runs (153 atoms): 2,078 to 5,791 s each on 4 vCPUs (AMD EPYC, Intel Xeon).", "r²SCAN relaxation, 127 runs (153 atoms): 92 to 796 s each on 16 vCPUs (AMD EPYC, Intel Xeon).", "HSE06 single point, 4 runs (153 atoms): 467 to 1,190 s each on 16 vCPUs (AMD EPYC, Intel Xeon)."]}